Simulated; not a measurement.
{"formula": "Sr2CeIrO6", "space_group": "P2_1/c", "property": "phonon spectrum", "method": {"name": "harmonic phonons by finite displacements in r²SCAN", "program": "The DFT code for the forces and phonopy 4.13 for the interpolation, with our own scripts for the force constants and sums", "known_error": "In our tests on crystals that r²SCAN makes magnetic metals, the highest optical frequency at Γ, without any longitudinal shift, was typically 4% from the measured one and at worst 19% (12 crystals), but it gave a stable ferromagnet (hcp Co) a large imaginary mode in two programs."}, "notes": ["The force constants are from frozen waves at 8 distinct wavevectors, on a superlattice that is at least 11 Å across.", "The electrons are smeared by 0.15 eV, which weakens any anomaly that comes from the Fermi surface.", "The sums over the modes are given whether or not the crystal survives to each temperature, and leave out anharmonicity, thermal expansion, the electrons' part and the spins' part.", "The k-points can move a metal's low modes far: in our tests a denser mesh raised one by half in one metal, and made a large imaginary one real in another.", "The spectrum is that of this magnetic state, and weak moments that the real metal lacks could hide an instability.", "An instability that the Fermi surface causes between the calculated wavevectors could be missed, as could a weak one to a uniform strain.", "The Debye temperature is that of a Debye spectrum with the same mean frequency, and can lie far from the usual one, which rests on the sound waves.", "The dispersion's lines are in the reciprocal axes of the conventional cell, and run from Γ up to the wave that doubles the primitive cell. A point with * is interpolated, which is least sure for the lowest branches, and can make a real mode imaginary.", "Wavevectors q are in the reciprocal axes of the conventional cell.", "The values leave out spin–orbit coupling.", "The remaining notes are on the crystal's structure and ground state.", "r²SCAN leaves the 4f electron of trivalent Ce at the Fermi level, which can make an insulator a metal. A partly filled 4f shell has several states in r²SCAN, and a calculation can end in one that is up to 0.1 eV per atom above the lowest.", "Without a U, r²SCAN can turn an insulating oxide or halide with moments into a metal.", "The magnetic orders were compared without spin–orbit coupling, which is strong on Ir, and can change which is lowest.", "r²SCAN can give a metal moments that are too large, or that the real one lacks, and can choose the wrong order."], "caution": "Some of these results are doubtful; see the notes after them.", "structure": {"cell": {"a": 5.841, "b": 5.877, "c": 10.042, "beta": 124.99}, "sites": [["Sr", "4e", 0.2628, 0.0368, 0.7516], ["Ce", "2a", 0, 0, 0], ["Ir", "2d", 0.5, 0, 0.5], ["O", "4e", 0.1887, 0.0178, 0.266], ["O", "4e", 0.2668, 0.7066, 0.0411], ["O", "4e", 0.3438, 0.2293, 0.0418]], "relaxed_in": "r²SCAN", "starting_structure": "a measured one from the Crystallography Open Database"}, "values": {"has_imaginary_modes": false, "highest_frequency_cm-1": 703, "optical_frequencies_at_gamma_cm-1": [74, 84, 92, 98, 106, 111, 114, 116, 121, 125, 125, 127, 136, 136, 137, 147, 153, 167, 179, 202, 209, 211, 213, 214, 221, 241, 245, 269, 274, 277, 289, 296, 300, 318, 324, 325, 335, 342, 343, 349, 353, 358, 369, 383, 406, 503, 510, 515, 516, 517, 519, 528, 528, 557, 587, 654, 703], "frequencies_at_zone_boundary_cm-1": {"q = (0, 0, 1/2)": [47, 47, 52, 52, 101, 101, 107, 107, 111, 111, 114, 114, 121, 121, 131, 131, 143, 143, 163, 163, 172, 172, 175, 175, 212, 212, 223, 223, 238, 238, 271, 271, 285, 285, 305, 305, 319, 319, 331, 331, 340, 340, 365, 365, 370, 370, 373, 373, 512, 512, 518, 518, 528, 528, 534, 534, 572, 572, 680, 680], "q = (1/2, 0, 0)": [55, 69, 73, 87, 88, 95, 96, 98, 102, 108, 114, 118, 133, 142, 146, 150, 155, 158, 163, 163, 164, 172, 175, 179, 179, 191, 217, 219, 244, 249, 254, 262, 290, 296, 296, 299, 319, 320, 321, 332, 337, 345, 349, 355, 355, 362, 409, 409, 519, 520, 528, 531, 532, 533, 540, 542, 574, 574, 672, 674], "q = (0, 1/2, 1/2)": [64, 64, 81, 81, 88, 88, 97, 97, 98, 98, 125, 125, 143, 143, 153, 153, 154, 154, 163, 163, 168, 168, 178, 178, 200, 200, 213, 213, 235, 235, 266, 266, 292, 292, 298, 298, 313, 313, 319, 319, 347, 347, 362, 362, 363, 363, 401, 401, 520, 520, 528, 528, 532, 532, 542, 542, 576, 576, 674, 674], "q = (1/2, 0, 1/2)": [65, 65, 74, 74, 93, 93, 96, 96, 106, 106, 117, 117, 124, 124, 140, 140, 153, 153, 154, 154, 178, 178, 187, 187, 190, 190, 216, 216, 242, 242, 275, 275, 280, 280, 308, 308, 315, 315, 319, 319, 336, 336, 351, 351, 389, 389, 394, 394, 516, 516, 525, 525, 528, 528, 534, 534, 576, 576, 675, 675], "q = (1/2, 1/2, 1/2)": [65, 65, 74, 74, 89, 89, 101, 101, 102, 102, 112, 112, 121, 121, 124, 124, 127, 127, 173, 173, 179, 179, 206, 206, 210, 210, 214, 214, 240, 240, 276, 276, 284, 284, 302, 302, 308, 308, 331, 331, 342, 342, 357, 357, 384, 384, 410, 410, 515, 515, 515, 515, 519, 519, 528, 528, 567, 567, 677, 677], "q = (0, 1/2, 0)": [68, 68, 79, 79, 90, 90, 93, 93, 106, 106, 111, 111, 124, 124, 144, 144, 148, 148, 168, 168, 176, 176, 189, 189, 200, 200, 221, 221, 235, 235, 272, 272, 289, 289, 296, 296, 309, 309, 328, 328, 342, 342, 354, 354, 377, 377, 397, 397, 517, 517, 524, 524, 528, 528, 535, 535, 577, 577, 677, 677], "q = (1/2, 1/2, 0)": [73, 73, 77, 77, 90, 90, 95, 95, 96, 96, 108, 108, 123, 123, 128, 128, 156, 156, 172, 172, 179, 179, 193, 193, 202, 202, 213, 213, 239, 239, 275, 275, 282, 282, 299, 299, 320, 320, 331, 331, 338, 338, 347, 347, 388, 388, 410, 410, 515, 515, 518, 518, 528, 528, 552, 552, 567, 567, 672, 672]}, "dispersion_cm-1": {"(ζ, 0, 0)": {"ζ = 0": [0, 0, 0, 74, 84, 92, 98, 105, 111, 114, 116, 121, 125, 125, 127, 136, 136, 137, 147, 153, 167, 179, 202, 209, 211, 213, 214, 221, 241, 245, 269, 274, 277, 289, 295, 300, 318, 324, 325, 335, 342, 343, 349, 353, 358, 369, 383, 406, 503, 510, 515, 516, 517, 519, 528, 528, 557, 587, 654, 703], "ζ = 1/4*": [52, 53, 71, 75, 87, 90, 99, 102, 112, 114, 115, 120, 124, 125, 125, 135, 139, 148, 157, 160, 166, 181, 183, 195, 204, 208, 211, 219, 239, 242, 268, 270, 285, 290, 301, 304, 318, 326, 326, 329, 329, 337, 353, 356, 359, 384, 385, 401, 508, 514, 520, 524, 529, 533, 533, 536, 564, 577, 664, 688], "ζ = 1/2": [55, 69, 73, 87, 88, 95, 96, 98, 102, 108, 114, 118, 133, 142, 146, 150, 155, 158, 163, 163, 164, 172, 175, 179, 179, 191, 217, 219, 244, 249, 254, 262, 290, 296, 296, 299, 319, 320, 321, 332, 337, 345, 349, 355, 355, 362, 409, 409, 519, 520, 528, 531, 532, 533, 540, 542, 574, 574, 672, 674]}, "(0, ζ, 0)": {"ζ = 0": [0, 0, 0, 74, 84, 92, 98, 105, 111, 114, 116, 121, 125, 125, 127, 136, 136, 137, 147, 153, 167, 179, 202, 209, 211, 213, 214, 221, 241, 245, 269, 274, 277, 289, 295, 300, 318, 324, 325, 335, 342, 343, 349, 353, 358, 369, 383, 406, 503, 510, 515, 516, 517, 519, 528, 528, 557, 587, 654, 703], "ζ = 1/4*": [37, 43, 72, 81, 83, 88, 100, 104, 109, 110, 116, 118, 119, 124, 128, 129, 138, 146, 161, 165, 168, 179, 196, 198, 205, 213, 215, 223, 235, 240, 270, 280, 282, 286, 295, 303, 312, 313, 329, 333, 338, 349, 353, 353, 365, 368, 394, 402, 510, 514, 518, 519, 526, 526, 529, 535, 559, 585, 660, 695], "ζ = 1/2": [68, 68, 79, 79, 90, 90, 93, 93, 106, 106, 111, 111, 124, 124, 144, 144, 148, 148, 168, 168, 176, 176, 189, 189, 200, 200, 221, 221, 235, 235, 272, 272, 289, 289, 296, 296, 309, 309, 328, 328, 342, 342, 354, 354, 377, 377, 397, 397, 517, 517, 524, 524, 528, 528, 535, 535, 577, 577, 677, 677]}, "(0, 0, ζ)": {"ζ = 0": [0, 0, 0, 74, 84, 92, 98, 105, 111, 114, 116, 121, 125, 125, 127, 136, 136, 137, 147, 153, 167, 179, 202, 209, 211, 213, 214, 221, 241, 245, 269, 274, 277, 289, 295, 300, 318, 324, 325, 335, 342, 343, 349, 353, 358, 369, 383, 406, 503, 510, 515, 516, 517, 519, 528, 528, 557, 587, 654, 703], "ζ = 1/4*": [24, 27, 60, 66, 72, 98, 102, 107, 110, 112, 117, 122, 123, 129, 133, 133, 135, 139, 152, 158, 165, 171, 193, 197, 210, 211, 220, 224, 237, 244, 272, 273, 276, 289, 299, 306, 316, 325, 326, 337, 342, 342, 347, 357, 366, 370, 379, 394, 511, 513, 515, 517, 518, 526, 529, 532, 560, 584, 663, 696], "ζ = 1/2": [47, 47, 52, 52, 101, 101, 107, 107, 111, 111, 114, 114, 121, 121, 131, 131, 143, 143, 163, 163, 172, 172, 175, 175, 212, 212, 223, 223, 238, 238, 271, 271, 285, 285, 305, 305, 319, 319, 331, 331, 340, 340, 365, 365, 370, 370, 373, 373, 512, 512, 518, 518, 528, 528, 534, 534, 572, 572, 680, 680]}}, "density_of_states": {"bin_width_cm-1": 40, "percent_of_modes": [0, 5, 14, 11, 10, 8, 5, 9, 10, 5, 2, 0, 5, 9, 3, 0, 2, 1]}, "mean_frequency_cm-1": 282, "mean_frequency_by_element_cm-1": {"Sr": 120, "Ce": 173, "Ir": 191, "O": 369}, "debye_temperature_of_the_mean_frequency_K": 541, "widest_gap_cm-1": 93, "branch_groups": [{"branches": 28, "range_cm-1": [0, 226], "kinetic_energy_percent": {"Sr": 42, "O": 23, "Ce": 19, "Ir": 16}}, {"branches": 20, "range_cm-1": [233, 410], "kinetic_energy_percent": {"O": 90}}, {"branches": 10, "range_cm-1": [503, 587], "kinetic_energy_percent": {"O": 96}}, {"branches": 2, "range_cm-1": [654, 703], "kinetic_energy_percent": {"O": 98}}], "zero_point_energy_meV_per_atom": 52.4, "vibrational_free_energy_meV_per_atom": {"50 K": 52, "100 K": 50, "200 K": 37, "298 K": 16, "600 K": -88, "1000 K": -282}, "vibrational_entropy_J_per_K_mol_atoms": {"50 K": 2.0, "100 K": 7.0, "200 K": 16.8, "298 K": 24.5, "600 K": 40.3, "1000 K": 52.6}, "isochoric_heat_capacity_J_per_K_mol_atoms": {"50 K": 4.4, "100 K": 10.5, "200 K": 17.6, "298 K": 20.8, "600 K": 23.7, "1000 K": 24.5}, "isochoric_specific_heat_at_298_K_J_per_g_K": 0.345, "mean_on_site_force_constant_N_per_m": {"Sr": 87, "Ce": 294, "Ir": 588, "O": 150}, "rms_displacement_along_one_axis_at_298_K_Å": {"Sr": 0.092, "Ce": 0.063, "Ir": 0.055, "O": 0.093}, "rms_displacement_along_one_axis_at_0_K_Å": {"Sr": 0.043, "Ce": 0.03, "Ir": 0.025, "O": 0.06}, "rms_displacement_by_axis_at_298_K_Å": {"Sr": {"a": 0.091, "b": 0.093, "c": 0.092}, "Ce": {"a": 0.063, "b": 0.063, "c": 0.064}, "Ir": {"a": 0.055, "b": 0.054, "c": 0.055}, "O": {"a": 0.092, "b": 0.094, "c": 0.093}}}, "ground_state": {"method": "r²SCAN", "program": "dft", "energy_above_hull_meV_per_atom": 15, "magnetic_order": "ferromagnetic", "kind_of_order_is_decided_in_this_method": false}, "notes_on_the_results": {"notes": ["The zone's boundary is listed only where a wave doubles the cell. The softest mode there has 33% of its kinetic energy on Sr, 27% on Ir, 26% on Ce and 14% on O, and moves the atoms mostly along a.", "It's calculated as a metal, without LO–TO splitting, so if the real crystal has a gap, the top of each band of modes may be too low.", "The forces are those of its calculated ferromagnetic order at 0 K.", "The remaining notes are on the crystal's structure and ground state.", "The magnetic order is undecided, since the lowest states are too close to rank with confidence.", "Spin–orbit coupling takes the ground state's density of states at the Fermi level from 0.16 to 0.24 per eV per atom."]}, "run_times": {"this_property": ["r²SCAN single point, 145 runs (spin-polarised): from 60 s (20 atoms, 192 k-points) to 11 min (40 atoms, 96 k-points) on 16 vCPUs, summing to 16 h.", "phonopy, phonon spectrum and thermal properties from given force constants (20 atoms): 3 s on 4 vCPUs (AMD EPYC).", "phonopy, phonon density of states from given force constants (20 atoms): 2 s on 4 vCPUs (AMD EPYC).", "phonopy, phonon dispersion from given force constants (20 atoms): 2 s on 4 vCPUs (AMD EPYC).", "Together these used 263 vCPU-hours."]}}